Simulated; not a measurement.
{"material": "amorphous B₀.₆P₀.₄O₁.₉ on monolayer WSe₂", "family": "amorphous insulators on monolayer channels", "design": {"channel": "WSe2", "host": "B", "guest": "P", "share": 0.4, "nitrogen": 0}, "what": "one cell of amorphous B₀.₆P₀.₄O₁.₉", "formula": "B24O76P16", "method": "Quenched from the melt with the learned potential PET-MAD, which also gave the vibrations, and relaxed with its cell in r²SCAN (our DFT code). The gap with vibrations is from one snapshot, so its difference from the gap at rest is noisy. A gap is at Γ. It passes over one filled level for every 20 anions, and up to as many empty ones that are spread over fewer than ten atoms. The optical permittivity is from r²SCAN in VASP.", "check_against_measurements": {"summary": "This method failed its check, against 20 barriers for holes by photoemission on MoS₂ and WS₂ of one or more layers. A change of insulator was 1.31 eV off (root mean square), where 0.5 was allowed and predicting no change gives 1.28. The values were 1.0 eV off, and the worst, one each of TiO₂ and ZnO, 2.5 eV. Three changes of channel on silica were 0.95 eV off, against 0.57. Six conduction edges by internal photoemission were from 0.4 eV too low to 1.4 eV too high. These figures are from before hydrogen was tethered to the anions in the melt. The channel's gap, which the barrier for electrons subtracts, is unchecked, as are the density, the permittivity and the bonds.", "properties": {}}, "caveats": ["By our own rule, a cell is partly crystallised if its cations' strongest Bragg peak is over half a perfect crystal's. Glassy ones have 0.15 to 0.4 of it, and some lie between.", "The hybrid's gaps of these glasses can miss those of real films by about 2 eV either way. Silica's is 9.9 eV against a measured 8.9 (Afanas'ev and Stesmans, 2000)."], "quench_ps": 13.8, "partly_crystallised": false, "density_g_cm3": 1.88, "optical_permittivity_zz": 2.089, "gap_ev": {"r2scan": 5.046, "hse06": 6.19, "dielectric_dependent_pbe0": 9.386, "dielectric_dependent_pbe0_with_vibrations": 9.086}, "cations": {"B": {"anions_around": 3.25, "median_bond_angstrom": 1.394}, "P": {"anions_around": 4.0, "median_bond_angstrom": 1.544}}, "largest_force_left_ev_angstrom": 0.227, "structure_from_learned_potential": {"lattice_angstrom": [[12.215, 0.0, 0.0], [0.0, 12.215, 0.0], [0.0, 0.0, 12.215]], "sites_fractional": [["O", 0.7277, 0.8938, 0.5944], ["P", 0.1262, 0.1609, 0.2561], ["O", 0.3437, 0.7787, 0.7523], ["B", 0.7126, 0.9681, 0.9974], ["B", 0.1164, 0.6366, 0.0989], ["O", 0.8196, 0.4478, 0.0747], ["O", 0.0955, 0.747, 0.8878], ["B", 0.9245, 0.5072, 0.5561], ["B", 0.8723, 0.7308, 0.8294], ["O", 0.8334, 0.7662, 0.4991], ["O", 0.6993, 0.7009, 0.6229], ["O", 0.2546, 0.9626, 0.4047], ["O", 0.1369, 0.0342, 0.2654], ["O", 0.6175, 0.6095, 0.9506], ["P", 0.0754, 0.7521, 0.7606], ["O", 0.5758, 0.4048, 0.0921], ["O", 0.7823, 0.1778, 0.5967], ["P", 0.907, 0.405, 0.1584], ["O", 0.8474, 0.0919, 0.4228], ["O", 0.2884, 0.7845, 0.0099], ["O", 0.1833, 0.6508, 0.1914], ["P", 0.8955, 0.5652, 0.3452], ["O", 0.9523, 0.2456, 0.5144], ["B", 0.496, 0.6306, 0.9623], ["O", 0.2689, 0.691, 0.3648], ["O", 0.6239, 0.9141, 0.9546], ["B", 0.3836, 0.6747, 0.7797], ["B", 0.7716, 0.0218, 0.1947], ["O", 0.713, 0.0329, 0.2906], ["P", 0.2485, 0.7407, 0.2505], ["O", 0.2597, 0.8011, 0.5284], ["B", 0.0542, 0.2503, 0.4649], ["P", 0.0128, 0.7928, 0.9817], ["O", 0.6489, 0.5593, 0.7487], ["O", 0.8979, 0.4825, 0.4361], ["B", 0.4803, 0.127, 0.0154], ["O", 0.2416, 0.2798, 0.803], ["O", 0.8578, 0.538, 0.6273], ["O", 0.4608, 0.9072, 0.8519], ["O", 0.9484, 0.7537, 0.7473], ["P", 0.8893, 0.1341, 0.5371], ["O", 0.9287, 0.5229, 0.2325], ["P", 0.6552, 0.1451, 0.5782], ["O", 0.114, 0.3991, 0.9202], ["B", 0.2733, 0.7023, 0.4779], ["O", 0.6312, 0.8849, 0.762], ["B", 0.7507, 0.787, 0.5765], ["P", 0.8571, 0.7502, 0.3772], ["O", 0.2947, 0.6107, 0.533], ["O", 0.1299, 0.0773, 0.7585], ["O", 0.042, 0.7222, 0.0821], ["O", 0.8713, 0.3222, 0.2355], ["P", 0.6481, 0.5181, 0.8709], ["B", 0.387, 0.0023, 0.14], ["O", 0.3649, 0.7481, 0.2005], ["O", 0.4104, 0.1013, 0.0919], ["O", 0.8502, 0.8403, 0.3013], ["O", 0.8984, 0.7498, 0.9379], ["O", 0.4349, 0.9088, 0.0933], ["B", 0.9435, 0.1124, 0.1288], ["O", 0.6564, 0.0851, 0.4638], ["O", 0.9543, 0.0528, 0.8412], ["O", 0.7141, 0.9827, 0.108], ["O", 0.234, 0.457, 0.6274], ["O", 0.8783, 0.0543, 0.1962], ["O", 0.7967, 0.997, 0.9287], ["O", 0.9561, 0.058, 0.6002], ["O", 0.7752, 0.6918, 0.803], ["O", 0.2121, 0.9838, 0.5976], ["B", 0.0489, 0.4638, 0.9978], ["B", 0.2875, 0.5607, 0.6328], ["B", 0.6647, 0.9425, 0.6749], ["O", 0.0426, 0.224, 0.8494], ["O", 0.7681, 0.4828, 0.8913], ["O", 0.1032, 0.8767, 0.7319], ["O", 0.0138, 0.3941, 0.0943], ["O", 0.2207, 0.2289, 0.2337], ["O", 0.1328, 0.3154, 0.52], ["B", 0.3706, 0.8754, 0.7988], ["P", 0.1876, 0.9036, 0.4919], ["B", 0.5734, 0.9049, 0.8573], ["P", 0.4916, 0.4154, 0.0053], ["O", 0.1904, 0.8493, 0.2522], ["O", 0.0179, 0.9101, 0.0], ["O", 0.7876, 0.6377, 0.3417], ["O", 0.0727, 0.8757, 0.4777], ["O", 0.9519, 0.5049, 0.9419], ["O", 0.0726, 0.369, 0.7174], ["O", 0.636, 0.0507, 0.6643], ["O", 0.0724, 0.1921, 0.3742], ["O", 0.326, 0.9948, 0.2297], ["O", 0.0417, 0.4932, 0.5613], ["O", 0.411, 0.3272, 0.9883], ["B", 0.0385, 0.1173, 0.8174], ["B", 0.7162, 0.6458, 0.7183], ["B", 0.8914, 0.055, 0.9362], ["P", 0.3903, 0.7911, 0.074], ["O", 0.4594, 0.6658, 0.8561], ["O", 0.556, 0.1327, 0.9471], ["O", 0.1205, 0.5464, 0.042], ["O", 0.2893, 0.9597, 0.7866], ["O", 0.1327, 0.6711, 0.6958], ["O", 0.0313, 0.1704, 0.1705], ["O", 0.4887, 0.7219, 0.0419], ["B", 0.8489, 0.4805, 0.9697], ["B", 0.2303, 0.9666, 0.2848], ["O", 0.5672, 0.4239, 0.881], ["O", 0.4398, 0.5338, 0.0005], ["B", 0.7406, 0.0699, 0.3896], ["P", 0.1207, 0.4087, 0.6074], ["P", 0.1846, 0.973, 0.7203], ["P", 0.1321, 0.3164, 0.8298], ["O", 0.9248, 0.1219, 0.0191], ["O", 0.3439, 0.5855, 0.7229], ["O", 0.9671, 0.6715, 0.3731], ["O", 0.5807, 0.2365, 0.588]]}, "structure_after_r2scan": {"lattice_angstrom": [[12.958, -0.093, 0.106], [-0.093, 11.36, -0.413], [0.106, -0.413, 11.843]], "sites_fractional": [["O", 0.7077, 0.8831, 0.6066], ["P", 0.0957, 0.1675, 0.2582], ["O", 0.3365, 0.7708, 0.7598], ["B", 0.6651, 0.0225, 0.006], ["B", 0.1204, 0.6403, 0.0955], ["O", 0.8442, 0.4636, 0.077], ["O", 0.1126, 0.766, 0.8862], ["B", 0.9196, 0.5082, 0.5589], ["B", 0.9004, 0.7323, 0.8093], ["O", 0.7514, 0.8015, 0.4324], ["O", 0.7435, 0.6717, 0.5809], ["O", 0.2538, 0.0293, 0.4087], ["O", 0.1697, 0.0641, 0.2343], ["O", 0.6245, 0.6258, 0.922], ["P", 0.1012, 0.7322, 0.7582], ["O", 0.6239, 0.4282, 0.0979], ["O", 0.7924, 0.1548, 0.6441], ["P", 0.9191, 0.3988, 0.1534], ["O", 0.8284, 0.0607, 0.4505], ["O", 0.3033, 0.7783, 0.0045], ["O", 0.1824, 0.6668, 0.1884], ["P", 0.8848, 0.565, 0.3461], ["O", 0.9462, 0.216, 0.5417], ["B", 0.5085, 0.6218, 0.9421], ["O", 0.2694, 0.6923, 0.3643], ["O", 0.5916, 0.9353, 0.9593], ["B", 0.3798, 0.6601, 0.7759], ["B", 0.741, 0.0315, 0.2094], ["O", 0.6919, 0.0343, 0.317], ["P", 0.2616, 0.7484, 0.2499], ["O", 0.285, 0.8476, 0.5099], ["B", 0.0332, 0.2163, 0.473], ["P", 0.0236, 0.807, 0.9824], ["O", 0.695, 0.543, 0.7304], ["O", 0.8787, 0.49, 0.4466], ["B", 0.5271, 0.1771, 0.0301], ["O", 0.2033, 0.2297, 0.7627], ["O", 0.8662, 0.5414, 0.6484], ["O", 0.44, 0.926, 0.8556], ["O", 0.9856, 0.7259, 0.7328], ["P", 0.8808, 0.1, 0.5647], ["O", 0.9513, 0.5138, 0.2477], ["P", 0.668, 0.1515, 0.6297], ["O", 0.1207, 0.3723, 0.9133], ["B", 0.2714, 0.7276, 0.4792], ["O", 0.5954, 0.8613, 0.7648], ["B", 0.7332, 0.7804, 0.5497], ["P", 0.8107, 0.748, 0.3298], ["O", 0.2631, 0.6467, 0.5518], ["O", 0.0946, 0.0227, 0.7944], ["O", 0.0447, 0.723, 0.0756], ["O", 0.8715, 0.3113, 0.2221], ["P", 0.6831, 0.527, 0.8573], ["B", 0.4134, 0.0287, 0.1455], ["O", 0.3702, 0.73, 0.1948], ["O", 0.4536, 0.121, 0.0928], ["O", 0.8183, 0.8125, 0.2294], ["O", 0.9214, 0.7617, 0.9224], ["O", 0.4361, 0.912, 0.1067], ["B", 0.9106, 0.1122, 0.1382], ["O", 0.6537, 0.1022, 0.5032], ["O", 0.9188, 0.033, 0.85], ["O", 0.6822, 0.9998, 0.1226], ["O", 0.2129, 0.4567, 0.601], ["O", 0.8437, 0.0648, 0.2112], ["O", 0.7572, 0.014, 0.9327], ["O", 0.9445, 0.0133, 0.6143], ["O", 0.8082, 0.7077, 0.7698], ["O", 0.1955, 0.019, 0.6062], ["B", 0.0574, 0.4489, 0.9906], ["B", 0.252, 0.5767, 0.6445], ["B", 0.6468, 0.9278, 0.6944], ["O", 0.013, 0.2089, 0.8243], ["O", 0.7953, 0.5246, 0.9003], ["O", 0.1436, 0.8367, 0.6912], ["O", 0.0171, 0.3766, 0.0841], ["O", 0.1354, 0.2883, 0.2627], ["O", 0.1109, 0.2957, 0.5095], ["B", 0.3577, 0.8804, 0.8039], ["P", 0.2007, 0.9406, 0.4821], ["B", 0.5456, 0.9076, 0.8638], ["P", 0.5561, 0.4075, 0.0015], ["O", 0.2326, 0.875, 0.2556], ["O", 0.0302, 0.9313, 0.016], ["O", 0.7755, 0.6059, 0.3093], ["O", 0.1014, 0.8857, 0.4538], ["O", 0.9704, 0.4951, 0.9316], ["O", 0.0631, 0.3718, 0.7132], ["O", 0.6319, 0.0493, 0.7035], ["O", 0.0415, 0.1434, 0.3802], ["O", 0.3518, 0.046, 0.2382], ["O", 0.0261, 0.4893, 0.5557], ["O", 0.4957, 0.2886, 0.9931], ["B", 0.0043, 0.0883, 0.8217], ["B", 0.7765, 0.6187, 0.6816], ["B", 0.8503, 0.0613, 0.9416], ["P", 0.3976, 0.7862, 0.0724], ["O", 0.4605, 0.6503, 0.8418], ["O", 0.621, 0.141, 0.9998], ["O", 0.1264, 0.537, 0.04], ["O", 0.2787, 0.9671, 0.7881], ["O", 0.1541, 0.6221, 0.7192], ["O", 0.0114, 0.1357, 0.171], ["O", 0.4913, 0.7138, 0.035], ["B", 0.8722, 0.4935, 0.969], ["B", 0.2568, 0.0125, 0.2819], ["O", 0.6278, 0.4084, 0.8796], ["O", 0.4775, 0.5044, 0.9782], ["B", 0.7248, 0.065, 0.4201], ["P", 0.1067, 0.4035, 0.5964], ["P", 0.1799, 0.9685, 0.7226], ["P", 0.1116, 0.2899, 0.8079], ["O", 0.8908, 0.1329, 0.0287], ["O", 0.3349, 0.5674, 0.715], ["O", 0.9216, 0.6961, 0.3777], ["O", 0.6221, 0.2643, 0.6604]]}, "run_times": ["r²SCAN and HSE06 on the channel in our DFT code, 2 runs (3 to 12 atoms): 24 to 45 s each on 16 vCPUs (AMD EPYC, Intel Xeon).", "melt, quench and vibrations of the glass with PET-MAD, 6 runs (116 atoms): 2,556 to 2,947 s each on 4 vCPUs (AMD EPYC).", "r²SCAN relaxation of the glass in our DFT code, 6 runs (116 atoms): 564 to 1,702 s each on 16 vCPUs (AMD EPYC).", "levels of the glass in our DFT code, once with HSE06 and twice with dielectric-dependent PBE0, 6 runs (116 atoms): 204 to 500 s each on 16 vCPUs (AMD EPYC).", "melt and quench of the film with PET-MAD, 16 runs (157 atoms): 1,180 to 2,728 s each on 4 vCPUs (AMD EPYC, Intel Xeon).", "relaxation of the sheet on the film with PET-MAD and D3, 16 runs (193 atoms): 499 to 856 s each on 4 vCPUs (AMD EPYC).", "r²SCAN+rVV10 relaxation of the stack in our DFT code, 16 runs (193 atoms): 77 to 169 s each on 16 vCPUs (AMD EPYC, Intel Xeon)."]}